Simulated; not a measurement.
{"material": "amorphous B₀.₉Ti₀.₁O₁.₅₅ on InGaAs₂", "family": "amorphous insulators on silicon, germanium and other cubic channels", "design": {"channel": "InGaAs2", "host": "B", "guest": "Ti", "share": 0.1, "nitrogen": 0}, "what": "band alignment of amorphous B₀.₉Ti₀.₁O₁.₅₅ and InGaAs₂(001), as the mean of 10 stacks", "method": "A stack is periodic, with two abrupt interfaces on InGaAs₂(001), and has no native oxide, interlayer, hydrogen or fixed charge. Both of the channel's faces end in Ga and In. The insulator has just enough extra anions to take the electrons of the faces' cut bonds. The channel is an unstrained, ordered cell of eight atoms, and not a random alloy. The insulator was melted and quenched between the faces by the learned potential PET-MAD, with every mass set to 25 u, under restraints that keep the channel whole, its back bonds free of anions, the anions apart and the film unpolarised. Then r²SCAN relaxed it for up to about eight steps at one k-point, with the channel's inner planes held, and lined up the two sides by the potentials at their atoms. The insulator's edges are medians over 6 cells of the glass alone, which PET-MAD quenched and r²SCAN relaxed. They are from PBE0 with 1/ε∞ of exact exchange, in one snapshot of PET-MAD's zero-point and 300 K vibrations. The channel's edges are HSE06's at r²SCAN's lattice, with the valence edge raised as spin–orbit coupling raises r²SCAN's. The code is our DFT code, but for the channel's lattice and spin–orbit shift and the glass's ε∞, which are VASP's. The optical permittivity is from r²SCAN in VASP.", "check_against_measurements": {"summary": "This method failed its check, against internal photoemission from one group on 12 channels and photoemission from seven groups on silicon. Between channels, a change in the insulator's conduction edge over the channel's valence edge was 0.68 eV off (root mean square), where 0.5 was allowed and predicting no change gives 0.70. A change of insulator was 0.69 eV off for electrons, against 0.64, and 0.87 for holes, against 0.92. Without silica, both were about twice as far off as predicting no change. Against internal photoemission, the conduction edges of insulators other than silica lay 0.5 eV too low on silicon, on average, and 0.5 eV too high on germanium. Barriers for holes were 0.7 eV too high on average, and Al₂O₃'s and HfO₂'s on silicon 0.9 to 2.3 eV too high. Nine of the alloy channels weren't compared, SiGe among them. The channel's gap, which the barrier for electrons subtracts, is unchecked, as are the density, the permittivity and the bonds.", "properties": {}}, "caveats": ["The potential feels no long-range field, and it sets where the ions near the interface end up, and so the interface's dipole. Melting eight pairs again in r²SCAN moved their mean barriers by up to 0.7 eV, and the standard errors leave that out.", "A stack has a gap if r²SCAN gives it over 0.3 eV at its one k-point. The others are averaged in, and the mean is unsound if they are the majority.", "By our own rule, a cell is partly crystallised if its cations' strongest Bragg peak is over half a perfect crystal's. Glassy ones have 0.15 to 0.4 of it, and some lie between.", "The hybrid's gaps of these glasses can miss those of real films by about 2 eV either way. Silica's is 9.9 eV against a measured 8.9 (Afanas'ev and Stesmans, 2000)."], "percent_of_stacks_with_a_gap": 100.0, "channel_gap_ev": 0.52, "values": {"electron_barrier_ev": 3.968, "hole_barrier_ev": 4.183, "insulator_gap_ev": 8.672, "density_g_cm3": 1.67, "optical_permittivity": 2.12}, "standard_errors_of_sampling": {"electron_barrier_ev": 0.149, "hole_barrier_ev": 0.138, "insulator_gap_ev": 0.121, "density_g_cm3": 0.044, "optical_permittivity": 0.032}, "standard_deviation_between_stacks_ev": 0.36, "with_the_glass_edges_from": {"r2scan": {"electron_barrier_ev": 2.327, "hole_barrier_ev": 1.819}, "hse06": {"electron_barrier_ev": 2.836, "hole_barrier_ev": 2.687}, "dielectric_dependent_pbe0_at_rest": {"electron_barrier_ev": 4.12, "hole_barrier_ev": 4.519}}, "partly_crystallised_but_counted_with_the_rest": {"stacks": "0 of 10", "cells_of_the_glass": "0 of 6"}, "definitions": "The barrier for holes is the channel's valence edge less the insulator's, and that for electrons is the insulator's conduction edge less the channel's. By our own rule, the glass's valence edge passes over one filled level for every 20 anions, which in oxides usually puts it 0.2 to 0.7 eV under the highest, and with nitrogen can put it further. Its conduction edge passes over up to as many empty levels that are spread over fewer than ten atoms.", "run_times": ["r²SCAN and HSE06 on the channel's crystal in our DFT code (8 atoms): 279 s on 16 vCPUs (AMD EPYC).", "melt, quench and vibrations of the glass with PET-MAD, 6 runs (130 atoms): 2,050 to 2,421 s each on 4 vCPUs (Intel Xeon).", "r²SCAN relaxation of the glass in our DFT code, 6 runs (130 atoms): 234 to 874 s each on 16 vCPUs (AMD EPYC).", "levels of the glass in our DFT code, once with HSE06 and twice with dielectric-dependent PBE0, 6 runs (130 atoms): 256 to 439 s each on 16 vCPUs (AMD EPYC).", "melt and quench of the insulator on the channel with PET-MAD, 10 runs (276 atoms): 1,134 to 2,236 s each on 16 vCPUs (AMD EPYC).", "r²SCAN relaxation of the stack in our DFT code, 10 runs (276 atoms): 348 to 703 s each on 16 vCPUs (AMD EPYC, Intel Xeon)."]}